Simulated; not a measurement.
{"formula": "Co4N", "space_group": "Pm-3m", "property": "vacancy", "of": {"defect": "Co vacancy", "site": ["Co", "1a", 0, 0, 0], "charge": 0}, "method": {"name": "r²SCAN supercell, relaxed in a fixed cell", "program": "dft", "known_error": "In 25 pure metals the vacancy's energy was 0.3 eV from the measured one on average and up to 1.1 eV off; no alloy or metallic compound was checked, and of magnetic compounds only two oxides, whose O vacancies were 0.3 and 0.9 eV too high."}, "notes": ["It is in a ferromagnetic supercell of 80 atoms that repeats every 10.5 Å.", "An element's sites are numbered in the order in which the structure lists them.", "The remaining notes are on the crystal's structure and ground state.", "r²SCAN can give a metal moments that are too large, or that the real one lacks, and can choose the wrong order.", "r²SCAN puts the magnetic metals Cr, Fe and Co too low in energy beside many of their compounds, so this crystal's energy above the hull may be too high."], "caution": "Some of these results are doubtful; see the notes after them.", "values": {"formation_energy_with_its_atom_put_in_its_element_eV": 0.48, "the_same_with_no_atom_moved_eV": 0.73, "element_as": "ferromagnetic fcc Co (space group Fm-3m, lower in r²SCAN than its usual form)", "change_of_net_moment_muB": -1.4}, "structure": {"cell": {"a": 3.704}, "sites": [["Co", "1a", 0, 0, 0], ["Co", "3c", 0, 0.5, 0.5], ["N", "1b", 0.5, 0.5, 0.5]], "relaxed_in": "r²SCAN", "starting_structure": "a calculated one from the Materials Cloud three-dimensional crystals database, as copied in the data set Massive Atomic Diversity"}, "ground_state": {"method": "r²SCAN", "program": "dft", "energy_above_hull_meV_per_atom": 94, "magnetic_order": "ferromagnetic"}, "notes_on_the_results": {"notes": ["Of the sites that DFT relaxed, the cheapest is Co1.", "Relaxing moves the nearest atoms: 12 Co by 0.06 Å outwards on average.", "A learned potential (PET-OMat) gave DFT its first guesses, and found no other low minimum by pushing the atoms around this vacancy. Also relaxed: Co2, 0.36 eV higher (its largest move is N's 0.09 Å). That comparison is only on the relaxation's coarser k-points.", "The crystal lies above a mixture that has elemental Co, so Co's chemical potential in it may be above the element's, which would raise the energy by as much."]}, "run_times": {"this_property": ["The learned potential PET-OMat, relaxations of a supercell with a vacancy (79 atoms, 2 defect positions): 88 s on 16 vCPUs (AMD EPYC).", "r²SCAN relaxation in a fixed cell, 3 runs (3×3×3 k-mesh, spin-polarised): from 76 s (79 atoms, 5 steps) to 1.8 min (79 atoms, 4 steps) on 16 vCPUs (AMD EPYC), summing to 4.3 min.", "r²SCAN single point, 2 runs (5 atoms, spin-polarised): 7 s (432 k-points) and 17 s (3,456 k-points) on 4 vCPUs (AMD EPYC).", "r²SCAN single point, 3 runs (79 atoms, spin-polarised): from 53 s (3×3×3 k-mesh) to 2.7 min (6×6×6 k-mesh) on 16 vCPUs (AMD EPYC), summing to 4.7 min.", "Together these used 2.8 vCPU-hours.", "Its runs, timed or not, include those on the perfect crystal, but not any shared ones behind its element's energy."]}}